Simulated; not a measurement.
{"formula": "Fr3Ca2I2Cl5", "space_group": "I4/mmm", "property": "refractive index and optical absorption", "method": {"name": "r²SCAN+rVV10 by independent particles, moved to HSE06's gap, without excitons, local fields, phonons or spin–orbit coupling", "program": "dft", "known_error": "In our tests on 54 crystals with direct gaps over 1.2 eV, it missed the refractive index measured below the gap by 3% on average, while Abbe numbers were about a quarter too high, and absorption near the edge was often only half the measured."}, "notes": ["If p, d or f levels of I form a band edge, spin–orbit coupling mixes them, which can shrink the spread between polarisations.", "The onsets rest on HSE06's gap, which is too narrow in such halides, and leave out excitons, which lower a real edge and so take back part of that error. In our tests on five, that gap lay from 1.5 eV under the measured edge of absorption to 0.3 above it.", "The remaining notes are on the crystal's structure and ground state.", "Nearly all the compounds of Fr from which the hull is built are copies of like elements' compounds, so a missing competing phase is likelier than usual.", "The gap of a halide in r²SCAN+rVV10 is typically 25 to 35% too narrow, by our tests.", "With spin–orbit coupling a gap in r²SCAN+rVV10 is usually too narrow, so it needn't be nearer the real one than the gap without."], "caution": "Some of these results are doubtful; see the notes after them.", "structure": {"cell": {"a": 5.446, "c": 29.773}, "sites": [["Fr", "2a", 0, 0, 0], ["Fr", "4e", 0, 0, 0.1736], ["Ca", "4e", 0, 0, 0.4095], ["I", "4e", 0, 0, 0.3046], ["Cl", "2b", 0, 0, 0.5], ["Cl", "8g", 0, 0.5, 0.0883]], "relaxed_in": "r²SCAN+rVV10", "starting_structure": "a guess, made by putting other elements into another crystal's structure, with its cell estimated from like compounds, by learned potentials and a fit to DFT's volumes"}, "values": {"refractive_index_at_long_wavelengths": 1.75, "electronic_permittivity": 3.07, "refractive_index_at_589_nm": 1.78, "refractive_index_at_589_nm_by_polarisation": {"across c": 1.78, "along c": 1.8}, "birefringence_at_long_wavelengths": 0.013, "birefringence_at_589_nm": 0.016, "abbe_number": 35, "onset_of_direct_absorption_at_1_per_μm_eV": 5.36, "onset_above_band_gap_eV": 0.06, "onset_of_direct_absorption_at_10_per_μm_eV": 5.93, "direct_absorption_at_589_nm_per_μm": 0, "efficiency_of_an_ideal_solar_cell_0.5_μm_thick_by_direct_absorption_percent": 0.0}, "ground_state": {"method": "r²SCAN+rVV10", "program": "dft", "energy_above_hull_meV_per_atom": 0, "magnetic_order": "none"}, "notes_on_the_results": {"notes": ["Every transition is moved up by 0.47 eV, which makes the least direct gap 5.30 eV, as in HSE06. That is also its band gap.", "The transition across r²SCAN+rVV10's least direct gap, at Γ, is allowed: its Kane energy 2|p|²/m is 3.83 eV, as a mean over polarisations (5.7 across c and 0.00 along c). That is summed over the 2 transitions within about 0.03 eV of the lowest.", "Some polarisation reaches 1 per μm at 5.33 eV, and at 5.56 eV all of them do, a spread of 0.23 eV. By axis, it is first reached at 5.33 eV across c and 5.56 eV along c.", "Up to 12 eV, the mean ε₂, smoothed by 0.1 eV, has peaks of 4.6 at 7.7 eV and 3.7 at 9.6 eV.", "Spin–orbit coupling, which is left out, narrows the least direct gap by 0.39 eV, and may move the onsets by as much."]}, "run_times": {"this_property": ["HSE06 single point with band energies (12 atoms, 25 k-points, bands at 4 k-points): 23 s on 32 vCPUs (Intel Xeon).", "r²SCAN+rVV10 single point with independent-particle optics, 2 runs (12 atoms, 49 k-points): 91 s (1 k-point for the optics, 50 empty bands) and 16 min (85 empty bands, k·p interpolation between the k-points) on 4 vCPUs (Intel Xeon).", "Together these used 83 vCPU-minutes."]}}